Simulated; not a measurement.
{"formula": "Mg4Pd2Zn", "space_group": "P4/mmm", "property": "orbital make-up of the electronic states", "method": {"name": "r²SCAN, with Löwdin's projections of the states", "program": "our DFT code", "known_error": "In our tests on 61 crystals, our DFT code and VASP agreed within 0.05 eV on a centre and 1 point on a share nine times in ten, but another choice of orbitals often changes a share by 10 to 60% of itself, and typically moves a centre by 0.1 eV, or by 0.3 for an early metal's d and 0.7 for a metal's p."}, "notes": ["Our DFT code projects the states on free atoms' orbitals, made orthogonal by Löwdin's method, and our own script averages over energy, so counts and shares are approximate.", "A shell's centre is the mean energy of the middle 80% of its filled states, over all its element's atoms, and its marks are the means around their 10% and 90% points. Its count includes its share of the bonds, so a formally empty shell has one too.", "In our tests against measurement (in arXiv:1505.05245 and arXiv:2007.11150), r²SCAN put the d states of Zn and Cd 1.6 to 3.2 eV too high.", "Energies are from the Fermi level, and states are counted down to −12 eV, or −17 for Zn 3d. A shell may have gaps between its marks, so its centre is a mean and needn't be a level. Weight in a distant band can pull a mark far out, and the centre too.", "Densities of states are of both spins, and are converged to about 5%, except beside narrow peaks and in dips. Those at the Fermi level are averaged over about 0.1 eV, so beside a steep edge they take in its tail."], "caution": "Some of these results are doubtful; see the notes after them.", "values": {"filled_shells": {"Pd 4d": {"electrons_per_atom": 9.7, "centre_eV": -3.26, "lower_mark_eV": -4.0, "upper_mark_eV": -2.5}, "Zn 3d": {"electrons_per_atom": 10.0, "centre_eV": -7.68, "lower_mark_eV": -7.7, "upper_mark_eV": -7.6}}, "states_at_the_fermi_level_per_eV_per_atom": 0.3, "mean_states_per_eV_per_atom_in_ranges_from_the_fermi_level": {"−1.5 to 0 eV": 0.33, "−0.3 to 0 eV": 0.33, "0 to 0.3 eV": 0.3, "0 to 1.5 eV": 0.32}, "shares_at_the_fermi_level_percent": {"Pd 4d": 9, "the rest": 90}, "states_at_the_fermi_level_per_eV_per_atom_of_its_element": {"Pd 4d": 0.098, "Zn 3d": 0.005}}, "structure": {"cell": {"a": 4.517, "c": 6.217}, "sites": [["Mg", "4i", 0, 0.5, 0.2412], ["Pd", "1a", 0, 0, 0], ["Pd", "1d", 0.5, 0.5, 0.5], ["Zn", "1b", 0, 0, 0.5]], "relaxed_in": "r²SCAN", "starting_structure": "a calculated one from the Alexandria database"}, "ground_state": {"method": "r²SCAN", "program": "our DFT code", "energy_above_hull_meV_per_atom": 92, "magnetic_order": "none"}, "notes_on_the_results": {"notes": ["Within 1.5 eV of the Fermi level the density of states, per eV and atom and averaged over about 0.1 eV, is highest (0.40) at +0.60 eV. Within 1.5 eV of the Fermi level it is lowest (0.28) at +0.30 eV.", "The rest of the states lies in shells that aren't named, such as most elements' outer s, or in no orbital, as between the atoms. At the Fermi level it is so large that the named shells are a poor description. Most metals' empty p shells aren't projected on, so their neighbours' counts and shares take in part of that weight."]}, "run_times": {"this_property": ["Our DFT code, r²SCAN single point with density of states (7 atoms, 384 k-points, 2,475-point k-mesh for the density of states): 48 s on 4 vCPUs (Intel Xeon)."]}}